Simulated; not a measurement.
{"formula": "Tb2RuB6", "space_group": "Pbam", "property": "vacancy", "of": {"defect": "Tb vacancy", "site": ["Tb", "4g", 0.056, 0.1272, 0], "charge": 0}, "method": {"name": "r²SCAN supercell, relaxed in a fixed cell", "program": "our DFT code", "known_error": "In 25 pure metals the vacancy's energy was 0.3 eV from the measured one on average and up to 1.1 eV off; no alloy or metallic compound was checked, and of magnetic compounds only two oxides, whose O vacancies were 0.3 and 0.9 eV too high."}, "notes": ["It is in a supercell of 108 atoms that repeats every 9.9 Å.", "The 4f electrons of Tb are held in the core, so their moments are left out, and their number can't change beside a vacancy.", "In the compound the chemical potential of Tb is at most its element's, and wherever it is lower, the vacancy costs less by as much.", "An element's sites are numbered in the order in which the structure lists them.", "The remaining notes are on the crystal's structure and ground state.", "Tb is calculated as trivalent, with its 4f electrons held in the core, so their moment and levels are left out. Its PAW file is pslibrary's, regenerated with an added f projector that was set by agreement with VASP."], "caution": "Some of these results are doubtful; see the notes after them.", "structure": {"cell": {"a": 9.169, "b": 11.527, "c": 3.676}, "sites": [["Tb", "4g", 0.056, 0.1272, 0], ["Tb", "4g", 0.1766, 0.4138, 0], ["Ru", "4g", 0.1379, 0.6786, 0], ["B", "4h", 0.0152, 0.2871, 0.5], ["B", "4h", 0.054, 0.5677, 0.5], ["B", "4h", 0.1129, 0.9687, 0.5], ["B", "4h", 0.1327, 0.814, 0.5], ["B", "4h", 0.2099, 0.2328, 0.5], ["B", "4h", 0.2468, 0.5802, 0.5]], "relaxed_in": "r²SCAN", "starting_structure": "a calculated one from the Materials Project"}, "values": {"formation_energy_with_its_atom_put_in_its_element_eV": 4.42, "the_same_with_no_atom_moved_eV": 4.86, "element_as": "hcp Tb (space group P6_3/mmc; taken without spin, though weak 5d moments would lower that metal by about 20 meV per atom in r²SCAN with 4f frozen)", "change_of_net_moment_without_4f_moments_muB": 0.0}, "ground_state": {"method": "r²SCAN", "program": "our DFT code", "energy_above_hull_meV_per_atom": 0, "magnetic_order_without_4f_moments": "none"}, "notes_on_the_results": {"notes": ["Of the sites that DFT relaxed, the cheapest is Tb1.", "Relaxing moves the nearest atoms: 12 B by 0.05 Å inwards on average; 2 Ru by 0.02 Å inwards; 1 Tb by 0.10 Å inwards.", "The defect shifts the Fermi level of so small a cell, so the energy can lie 0.5 eV above a lone defect's.", "A learned potential (PET-OMat) gave DFT its first guess, and found no other low minimum by pushing the atoms around this vacancy. A further site was relaxed only with that potential, which puts Tb2 higher, though it can misrank them."]}, "run_times": {"this_property": ["The learned potential PET-OMat, relaxations of a supercell with a vacancy (107 atoms, 2 defect positions): 32 s on 16 vCPUs (Intel Xeon).", "Our DFT code, r²SCAN relaxation in a fixed cell, 2 runs (16 k-points): 82 s (107 atoms, 6 steps) and 97 s (108 atoms, 5 steps) on 16 vCPUs (Intel Xeon).", "Our DFT code, r²SCAN single point, 5 runs: from 53 s (36 atoms, 360 k-points) to 11 min (107 atoms, 120 k-points) on 16 vCPUs (Intel Xeon), summing to 17 min.", "Our DFT code, r²SCAN single point (36 atoms, 48 k-points): 33 s on 4 vCPUs (Intel Xeon).", "Together these used 5.5 vCPU-hours.", "Its runs, timed or not, include those on the perfect crystal, but not any shared ones behind its element's energy."]}}